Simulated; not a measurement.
{"formula": "Sr4FeSbO8", "space_group": "Cmmm", "property": "effective masses", "method": {"name": "r²SCAN+U without spin–orbit coupling or phonons, as the bare bands' conductivity masses, averaged over each edge's carriers at 300 K", "program": "The DFT code and BoltzTraP2 26.3.1"}, "notes": ["A carrier's mass is the harmonic mean over directions.", "The distance to the next band is the least at one k-point, among the states within 0.1 eV of the edge.", "The masses are averaged over magnetic domains.", "The moments are held in their order, which a real crystal may have lost at 300 K. Another order, even of nearly the same energy, can halve or double a heavy mass.", "Values are capped at 50 mₑ. A heavier mass is only rough, and the interpolation's noise can make it far too light.", "These masses can depend strongly on the U, and with the same U two codes differed by a quarter in one of our tests. Real carriers in such a crystal may hop as small polarons, which are left out.", "The remaining notes are on the crystal's structure and ground state.", "In our tests on oxides, the gap in r²SCAN with a U missed measured ones by 0.5 eV on average, and was about as often too wide as too narrow.", "r²SCAN+U can choose the wrong magnetic order, or give one to a crystal that really has none."], "caution": "Some of these results are doubtful; see the notes after them.", "values": {"electron_mass_mₑ": 29, "electron_masses_by_direction_mₑ": {"along a": 19, "along c": 20, "along b": "over 50"}, "electron_density_of_states_mass_mₑ": 12, "effective_density_of_conduction_states_at_300_K_per_cm3": 1.1e+21, "distance_to_the_next_conduction_band_of_its_spin_eV": 0.12, "hole_mass_mₑ": 6.8, "hole_masses_by_direction_mₑ": {"along b": 5.9, "along a": 6.2, "along c": 8.7}, "hole_density_of_states_mass_mₑ": 7.6, "effective_density_of_valence_states_at_300_K_per_cm3": 5.2e+20, "distance_to_the_next_valence_band_of_its_spin_eV": 0.37}, "structure": {"cell": {"a": 5.604, "b": 12.591, "c": 5.602}, "sites": [["Sr", "4i", 0, 0.3529, 0], ["Sr", "4j", 0, 0.1445, 0.5], ["Fe", "2a", 0, 0, 0], ["Sb", "2c", 0.5, 0, 0.5], ["O", "4i", 0, 0.161, 0], ["O", "4j", 0, 0.3404, 0.5], ["O", "8o", 0.2523, 0, 0.2543]], "relaxed_in": "r²SCAN+U (U = 2.5 eV on Fe)", "starting_structure": "a guess, made by putting other elements into another crystal's structure, and relaxing or resizing it with learned potentials"}, "ground_state": {"method": "r²SCAN+U", "program": "dft", "energy_above_hull_meV_per_atom": 0, "magnetic_order": "antiferromagnetic"}, "notes_on_the_results": {"notes": ["Electrons: 19.3 mₑ along a, 19.7 along c and 570 along b, with a harmonic mean of 28.8. Their density-of-states mass, with all bands and valleys, is 12.4 mₑ. At the edge's own wavevector, the next band of its spin lies 0.15 eV higher. Among the states within 0.1 eV of the edge, that vertical distance falls to about 0.12 eV.", "The magnetic cell is twice as large as the crystal's primitive cell. That folds the bands, so the next band can be the same one, brought from another wavevector."], "on_the_method": {"known_error": "We have no test on magnets or on bands as narrow as its electrons' and holes', whose masses depend strongly on the functional and the U, and whose real carriers often hop as small polarons."}}, "run_times": {"this_property": ["r²SCAN+U single point with band energies, 4 runs (28 atoms, 128 k-points, spin-polarised): from 26 s (bands at 44 k-points) to 2.1 min (bands at 320 k-points) on 16 vCPUs (AMD EPYC), summing to 6.4 min.", "BoltzTraP2, band interpolation and Boltzmann transport (28 atoms, 10 bands, 256 irreducible k-points): 5 s on 4 vCPUs (Intel Xeon).", "Together these used 1.7 vCPU-hours."]}}